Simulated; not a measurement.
{"formula": "Tl2Y2UTe6", "space_group": "C2/m", "property": "altermagnetism and spin splitting", "method": {"name": "r²SCAN+rVV10", "program": "dft", "known_error": "Its classing of a given order agreed with a second analysis for all 137 antiferromagnets in our tests, so it is as sure as the calculated order and structure."}, "notes": ["These values belong to the calculated collinear order, which may well not be the real one, and another order would have others.", "The values leave out spin–orbit coupling.", "The remaining notes are on the crystal's structure and ground state.", "A partly filled 5f shell has several states in r²SCAN, and a calculation can end in one that is up to 0.1 eV per atom above the lowest, with another gap and another ranking of the magnetic orders.", "The moments on uranium are the spins alone, without the orbital moment, which opposes the spin and is usually as large or larger. The real moments on uranium, and their order, may be quite different, or they may vanish.", "With moments on an open 5f shell, the gap in r²SCAN+rVV10 was typically one to two thirds of HSE06's in our tests, both without spin–orbit coupling, which may narrow them.", "With spin–orbit coupling a gap in r²SCAN+rVV10 is usually too narrow, so it needn't be nearer the real one than the gap without.", "r²SCAN+rVV10 can choose the wrong magnetic order, or give one to a crystal that really has none."], "caution": "The crystal's structure or ground state is in some doubt; see the notes after the results.", "values": {"is_altermagnet": false, "largest_spin_moment_within_a_sphere_μB": 2.18}, "structure": {"cell": {"a": 7.58, "b": 13.216, "c": 8.473, "beta": 107.76}, "sites": [["Tl", "4g", 0, 0.1661, 0], ["Y", "4h", 0, 0.3315, 0.5], ["U", "2c", 0, 0, 0.5], ["Te", "4i", 0.2606, 0, 0.284], ["Te", "8j", 0.2402, 0.1649, 0.7175]], "relaxed_in": "r²SCAN+rVV10", "starting_structure": "a calculated one from the Alexandria database"}, "ground_state": {"method": "r²SCAN+rVV10", "program": "dft", "energy_above_hull_meV_per_atom": 40, "magnetic_order": "antiferromagnetic"}, "notes_on_the_results": {"notes": ["In the calculated order, spins are opposed in all of the U–U pairs at 7.58 Å and in half at 7.62 Å. The real crystal's pattern can be another.", "It isn't an altermagnet, since a translation takes one spin's atoms to the other's, which makes the two spins' bands the same at every k-point. None of the orders that were searched is one.", "The remaining notes are on the crystal's structure and ground state.", "In its magnetic order, a distortion strains the crystal by up to 0.4%, which is averaged out in the structure that is given.", "The ground state's band edges weren't searched for again with spin–orbit coupling, so its gap with that may be too wide."]}}